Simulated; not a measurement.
{"formula": "Sc2Pd4GaSi", "space_group": "Amm2", "property": "Bader charges", "method": {"name": "r²SCAN, with Bader's analysis of the density", "program": "our DFT code", "known_error": "In our tests on over 100 crystals, our DFT code's and VASP's mean charges of an element differed by 0.01 e in the median, and by about 0.3 e at most, in perchlorates, where our DFT code's match a calculation with all the electrons."}, "notes": ["A Bader charge is not an oxidation state: in a salt it's usually smaller, and in an alloy it also counts how the atoms share the space.", "Our own script averages the atoms' charges, and gives any maximum of the density on a bond between two like atoms of a non-metal or metalloid to those atoms.", "Electrons between the atoms, as in an electride, count as an atom's unless the density has a maximum there."], "structure": {"cell": {"a": 7.218, "b": 3.518, "c": 10.186}, "sites": [["Sc", "2a", 0, 0, 0], ["Sc", "2b", 0.5, 0, 0.0825], ["Pd", "4c", 0.2063, 0, 0.6742], ["Pd", "4c", 0.3064, 0, 0.4018], ["Ga", "2a", 0, 0, 0.2794], ["Si", "2b", 0.5, 0, 0.8025]], "relaxed_in": "r²SCAN", "starting_structure": "a calculated one from the Open Quantum Materials Database"}, "values": {"mean_charges_e": {"Sc": 1.65, "Pd": -0.94, "Ga": 0.15, "Si": 0.29}, "mean_basin_volumes_Å3": {"Sc": 10.8, "Pd": 20.1, "Ga": 13.9, "Si": 13.2}}, "ground_state": {"method": "r²SCAN", "program": "our DFT code", "energy_above_hull_meV_per_atom": 11, "magnetic_order": "none"}, "run_times": {"this_property": ["Our DFT code, r²SCAN single point with Bader charges (8 atoms, 750 k-points): 38 s on 4 vCPUs (AMD EPYC)."]}}